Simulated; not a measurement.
{"formula": "Ti2Fe2CoRhAl2", "space_group": "P-4m2", "property": "Mössbauer parameters", "of": {"nucleus": "57Fe"}, "method": {"name": "r²SCAN", "program": "dft", "known_error": "In our tests its isomer shifts missed 37 measured ones by 0.07 mm/s on average, and its splittings were typically a quarter off, but far more in FeSi, FeP and FeSe and where d orbitals are nearly degenerate."}, "notes": ["The parameters are for atoms at rest. Velocities are for the γ ray of 14.41 keV. The splitting has the sign of eQVzz, for the excited level's tabulated quadrupole moment Q of +160 mb (Stone, IAEA, INDC(NDS)-0833, 2021). A site's number counts its element's sites in the structure's order.", "The isomer shift is against α-iron, at room temperature, from the density at the nucleus by a straight line that is fitted to the measured shifts of 37 sites.", "The remaining notes are on the crystal's structure and ground state.", "r²SCAN puts the magnetic metals Cr, Fe and Co too low in energy beside many of their compounds, so one that has been made can seem unstable, most of all where that element is among its competing phases.", "In an intermetallic compound, boride, carbide or silicide of a transition metal, the gap in r²SCAN can be too wide as well as too narrow."], "values": {"sites": {"Fe1": {"isomer_shift_mm_per_s": 0.08, "quadrupole_splitting_mm_per_s": -0.22, "Vzz_1e21_V_per_m2": -1.35, "asymmetry": 0, "Vzz_axis": "along c"}, "Fe2": {"isomer_shift_mm_per_s": 0.16, "quadrupole_splitting_mm_per_s": 0.26, "Vzz_1e21_V_per_m2": 1.54, "asymmetry": 0, "Vzz_axis": "along c"}}, "mean_isomer_shift_mm_per_s": 0.12}, "structure": {"cell": {"a": 4.133, "c": 5.851}, "sites": [["Ti", "2g", 0, 0.5, 0.2433], ["Fe", "1a", 0, 0, 0], ["Fe", "1c", 0.5, 0.5, 0.5], ["Co", "1b", 0.5, 0.5, 0], ["Rh", "1d", 0, 0, 0.5], ["Al", "2g", 0, 0.5, 0.7539]], "relaxed_in": "r²SCAN", "starting_structure": "a calculated one from the Open Quantum Materials Database"}, "ground_state": {"method": "r²SCAN", "program": "dft", "energy_above_hull_meV_per_atom": 8, "magnetic_order": "none"}, "notes_on_the_results": {"notes": ["By Löwdin's projections, Fe1's d orbitals hold 7.07 electrons, and dxy + dx²−y² − (dxz + dyz)/2 − dz² is −0.03, with z along the axis of Vzz; Fe2's d orbitals hold 7.06 electrons, and dxy + dx²−y² − (dxz + dyz)/2 − dz² is +0.03, with z along the axis of Vzz. These counts move charge from anions to cations, so they compare only between sites with like neighbours, and to about 0.03 electron. A positive imbalance makes Vzz more positive, but uneven p orbitals, which aren't counted, often outweigh it."]}, "run_times": {"this_property": ["r²SCAN single point with electric field gradients (8 atoms, 392 k-points): 17 s on 4 vCPUs (AMD EPYC).", "r²SCAN single point (8 atoms, 392 k-points): 18 s on 4 vCPUs (AMD EPYC).", "Together these used 2.3 vCPU-minutes."]}}